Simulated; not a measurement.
{"material": "amorphous SiO₂/largely crystalline HfO₂ with an oxide layer of 75% Ho and 25% Ce", "family": "dipole layers between amorphous silica and largely crystalline hafnia", "design": {"dopant": "Ho", "codopant": "Ce", "share": 25}, "added_cations_1e14_per_cm2": {"Ce": 1.81, "Ho": 5.44}, "method": "Learned potentials made this structure. NEP89 quenched the two films, and PET-MAD relaxed them, and then, with every mass set to 25 u, melted the middle of the stack at 5000 K, held it at 3200 K for 4.5 ps, cooled it to 1400 K in 9 ps and then to 100 K, and relaxed it. r²SCAN in our DFT code at 500 eV (PAW, Γ point, dipole correction) then relaxed it for up to 12 steps, towards 0.12 eV/Å. Atoms tagged 0 stayed where the potentials put them, and those tagged 2 moved as one body. The undoped stacks' and crystalline oxides' values were calculated beforehand in our DFT code, with the same PAW files. A threshold shift is the vacuum step of a blank, which is the same stack with a layer of HfO₂, less this stack's. The learned potential is poor for open 4f shells, so it melted Y in place of Ho, and only the DFT relaxation tells the two apart. There Ho is trivalent, with its 4f electrons held in the core, so their levels are left out of the gap.", "check_against_measurements": "This method missed its check: for six elements, differences between mean shifts were 0.32 V off, where 0.25 was allowed and predicting no change gives 0.44. That supports a large change's direction, and not its size. The other quantities are unchecked. No measured shift was compared for Ce. No measured shift was compared for Ho.", "limits": "There is no silicon channel, gate metal or fixed charge, and the layer was put at the interface by hand. The potentials have no explicit long-range electrostatics. PET-MAD's energies favour large dipoles more than r²SCAN's do, so it probably exaggerates differences between layers. The slab's free faces can set its gap. The melt's height is fixed by an assumed volume for each oxide, which the added thickness mostly repeats.", "note": "This is one small glass. Its step scatters from glass to glass by 0.6 to 1.2 V, depending on the layer, so only the mean of many is a prediction. A state's shares are as our DFT code divides it among the atoms, and another division would give other shares.", "caution": "Some of these results are doubtful; see the notes after them.", "zero_of_the_shifts": "The blank only adds HfO₂ to HfO₂, which should shift nothing, yet its vacuum step lies 0.26 ± 0.05 V from that of the stack with no layer, for an unknown cause. So the zero of these shifts is unsure by about that much, and those from the blank were mostly more negative than the measured ones.", "threshold_shift_of_all_cells_V": {"mean": -0.411, "standard_error": 0.067, "cells": 126, "mean_from_the_stack_with_no_layer": -0.133}, "r2SCAN": {"vacuum_step_hafnia_less_silica_eV": -1.104, "slab_gap_eV": 1.252, "highest_filled_state_shares": {"O": 0.95, "Si": 0.0, "Hf": 0.05, "Ho": 0.0, "Ce": 0.0}, "lowest_empty_state_shares": {"O": 0.04, "Si": 0.0, "Hf": 0.0, "Ho": 0.0, "Ce": 0.96}, "threshold_shift_V": -0.324, "largest_force_left_eV_per_angstrom": 0.388, "dopants": {"Ce": {"effective_coordination_number": 4.97, "oxygen_bond_angstrom": 2.237, "share_of_its_oxygens_on_Si": 0.33, "share_of_its_oxygens_on_Hf": 0.83}, "Ho": {"effective_coordination_number": 5.99, "oxygen_bond_angstrom": 2.279, "share_of_its_oxygens_on_Si": 0.25, "share_of_its_oxygens_on_Hf": 0.82}}, "Si_O_Si_bridges": 41, "oxygens_on_one_Si": 14, "O_O_bonds": 0}, "structure_from_the_learned_potentials": {"cell_angstrom": [10.5, 10.5, 29.0], "elements": "O Si Si Si O O O Si O O O Si Si O Si O Si Si Si O Si O O Si O O O Si Si O O O O O Si O O Si O O Si O O O O Si O O Si O O O O Si O Si O O O Si Si O O Si O O O O O O O O O O O O O O O Hf O O O Hf O O O Hf O O Hf O Hf O O O O Hf O O O Hf O O Hf O O Hf Hf Hf O O O Hf O Hf O O O O O Hf Hf Hf Hf O O O Hf Hf O O Hf O O O Hf Hf Hf O Hf O O O O O Ho O O O O Ho O Ho Ho Ce Ho Ho Ce O O O O O O", "tags": "001111000001101110010001101001100011101001111100110101001111100011011110122121111112121212212111211222211221211221212212121221111222122211212221111111111111111111111", "positions_angstrom": [[3.377, 3.662, 5.764], [4.443, 4.417, 6.748], [7.275, 6.731, 8.845], [4.669, 5.347, 11.93], [9.774, 8.576, 11.554], [4.351, 9.338, 10.795], [4.053, 10.207, 8.213], [3.452, 9.07, 7.21], [10.32, 10.194, 5.578], [0.429, 7.787, 6.861], [9.6, 4.135, 7.075], [5.312, 1.559, 13.944], [3.967, 0.129, 9.813], [0.727, 4.237, 5.12], [5.379, 4.481, 14.462], [4.345, 1.394, 15.277], [6.708, 9.799, 15.252], [1.226, 7.245, 8.209], [0.24, 4.218, 8.194], [5.871, 8.384, 15.114], [5.361, 7.169, 6.692], [0.87, 9.965, 8.032], [9.397, 2.346, 5.087], [0.507, 8.564, 12.634], [0.355, 1.485, 9.935], [4.699, 8.564, 6.306], [9.285, 2.786, 11.925], [9.644, 3.925, 5.488], [10.428, 0.563, 8.708], [6.523, 0.449, 14.118], [9.323, 10.074, 9.4], [4.219, 6.012, 6.625], [7.773, 5.666, 7.72], [6.551, 6.678, 5.7], [1.679, 1.694, 10.845], [4.487, 4.283, 10.762], [10.142, 3.972, 9.664], [0.819, 9.331, 6.532], [6.226, 5.156, 12.385], [2.749, 7.837, 8.047], [1.814, 3.294, 5.967], [8.469, 7.716, 9.251], [1.416, 1.745, 12.439], [3.758, 8.867, 13.484], [7.659, 7.235, 12.757], [3.579, 8.387, 11.942], [6.019, 4.172, 6.355], [0.948, 5.666, 8.305], [9.648, 8.57, 9.936], [4.631, 1.668, 9.745], [9.992, 1.498, 7.454], [0.76, 4.647, 12.067], [1.41, 1.772, 5.556], [3.956, 3.185, 9.697], [2.364, 9.515, 6.082], [7.235, 5.285, 6.21], [1.929, 8.348, 11.829], [2.491, 0.364, 10.417], [0.54, 7.879, 9.513], [9.901, 4.111, 11.278], [7.449, 6.011, 11.731], [4.112, 3.984, 8.272], [5.928, 7.349, 8.22], [10.37, 1.303, 5.873], [6.773, 6.203, 10.274], [2.43, 2.979, 10.202], [1.483, 3.366, 7.565], [0.314, 7.397, 13.788], [4.292, 1.242, 12.777], [8.861, 5.327, 11.516], [4.128, 6.848, 11.67], [8.346, 4.826, 5.094], [3.681, 6.815, 18.046], [3.428, 5.349, 22.096], [10.427, 0.098, 22.093], [8.718, 2.046, 20.093], [6.927, 7.876, 21.906], [10.183, 3.938, 17.981], [1.85, 6.477, 15.819], [3.418, 7.998, 19.697], [1.973, 9.113, 15.67], [0.462, 10.001, 13.405], [6.739, 6.835, 18.096], [10.428, 3.875, 23.481], [9.002, 9.198, 19.244], [8.676, 2.581, 23.853], [5.988, 3.044, 13.992], [1.678, 1.212, 22.375], [5.176, 3.924, 20.215], [5.177, 7.834, 23.861], [3.428, 3.874, 23.478], [4.054, 4.903, 13.424], [5.179, 1.211, 22.375], [4.995, 1.375, 20.258], [6.468, 10.332, 16.746], [0.265, 1.326, 18.099], [3.426, 2.622, 21.892], [6.711, 2.556, 19.675], [4.984, 9.249, 19.654], [1.682, 5.021, 23.912], [3.428, 0.096, 22.09], [8.678, 6.467, 22.393], [1.677, 2.581, 23.846], [7.153, 4.261, 18.643], [7.566, 7.214, 14.708], [8.678, 10.278, 23.909], [10.428, 5.351, 22.1], [5.094, 0.323, 18.306], [10.427, 9.131, 23.488], [1.819, 10.337, 17.396], [3.684, 4.168, 18.26], [5.178, 2.58, 23.847], [10.42, 2.626, 21.894], [0.254, 2.674, 16.44], [5.178, 5.02, 23.911], [0.026, 7.952, 19.731], [10.419, 7.878, 21.906], [8.675, 7.835, 23.868], [1.729, 9.135, 19.155], [6.926, 2.624, 21.893], [0.144, 6.938, 17.953], [8.677, 1.214, 22.378], [5.36, 5.36, 18.755], [5.18, 6.463, 22.389], [6.929, 3.873, 23.481], [3.14, 1.394, 18.216], [3.775, 9.556, 17.319], [1.698, 1.463, 20.351], [3.677, 2.742, 16.661], [3.428, 9.129, 23.484], [6.93, 5.349, 22.098], [1.679, 10.276, 23.906], [0.158, 2.608, 19.752], [5.177, 10.276, 23.907], [1.675, 7.835, 23.86], [8.68, 5.022, 23.913], [0.296, 7.788, 15.876], [3.413, 2.794, 19.843], [6.928, 9.129, 23.487], [10.43, 9.464, 16.98], [1.678, 6.464, 22.389], [6.929, 0.096, 22.093], [3.426, 7.874, 21.904], [8.856, 6.683, 20.133], [4.576, 4.315, 15.84], [6.434, 5.622, 14.892], [9.84, 1.529, 13.487], [5.103, 6.665, 20.269], [8.219, 9.183, 15.185], [9.225, 1.498, 15.804], [1.729, 6.751, 20.227], [2.615, 0.316, 13.908], [1.784, 1.337, 15.887], [1.811, 5.374, 18.063], [8.654, 5.724, 18.032], [1.429, 4.977, 14.015], [6.979, 8.294, 19.741], [3.761, 7.892, 15.895], [8.717, 0.189, 17.608], [5.469, 2.29, 17.846], [1.663, 3.951, 19.792], [1.939, 3.876, 16.329], [9.078, 6.576, 15.866], [0.049, 3.444, 14.53], [7.031, 0.482, 19.032]]}, "structure_after_r2SCAN": {"cell_angstrom": [10.5, 10.5, 29.0], "elements": "O Si Si Si O O O Si O O O Si Si O Si O Si Si Si O Si O O Si O O O Si Si O O O O O Si O O Si O O Si O O O O Si O O Si O O O O Si O Si O O O Si Si O O Si O O O O O O O O O O O O O O O Hf O O O Hf O O O Hf O O Hf O Hf O O O O Hf O O O Hf O O Hf O O Hf Hf Hf O O O Hf O Hf O O O O O Hf Hf Hf Hf O O O Hf Hf O O Hf O O O Hf Hf Hf O Hf O O O O O Ho O O O O Ho O Ho Ho Ce Ho Ho Ce O O O O O O", "tags": "001111000001101110010001101001100011101001111100110101001111100011011110122121111112121212212111211222211221211221212212121221111222122211212221111111111111111111111", "positions_angstrom": [[3.377, 3.662, 5.764], [4.443, 4.417, 6.748], [7.255, 6.698, 8.848], [4.679, 5.348, 11.802], [9.889, 8.725, 11.5], [4.551, 9.344, 10.687], [4.053, 10.207, 8.213], [3.452, 9.07, 7.21], [10.32, 10.194, 5.578], [0.429, 7.787, 6.861], [9.6, 4.135, 7.075], [5.52, 1.655, 13.742], [4.084, 0.143, 9.787], [0.727, 4.237, 5.12], [5.904, 4.748, 14.123], [4.524, 1.508, 15.066], [7.098, 9.922, 14.988], [1.226, 7.245, 8.209], [0.24, 4.218, 8.194], [6.3, 8.467, 14.891], [5.361, 7.169, 6.692], [0.87, 9.965, 8.032], [9.397, 2.346, 5.087], [0.709, 8.627, 12.446], [0.45, 1.411, 9.947], [4.699, 8.564, 6.306], [9.533, 2.718, 11.971], [9.644, 3.925, 5.488], [10.428, 0.563, 8.708], [6.741, 0.573, 13.909], [9.272, 10.087, 9.321], [4.219, 6.012, 6.625], [7.773, 5.666, 7.72], [6.551, 6.678, 5.7], [1.787, 1.692, 10.808], [4.648, 4.184, 10.734], [10.129, 3.921, 9.648], [0.819, 9.331, 6.532], [6.235, 5.258, 12.421], [2.749, 7.837, 8.047], [1.814, 3.294, 5.967], [8.374, 7.718, 9.375], [1.621, 1.822, 12.401], [3.987, 8.803, 13.31], [7.749, 7.37, 12.428], [3.754, 8.377, 11.771], [6.019, 4.172, 6.355], [0.948, 5.666, 8.305], [9.607, 8.607, 9.909], [4.745, 1.662, 9.668], [9.992, 1.498, 7.454], [0.899, 4.741, 11.881], [1.41, 1.772, 5.556], [4.04, 3.146, 9.655], [2.364, 9.515, 6.082], [7.235, 5.285, 6.21], [2.109, 8.364, 11.626], [2.641, 0.362, 10.478], [0.468, 7.867, 9.473], [10.009, 4.07, 11.276], [7.533, 6.001, 11.643], [4.112, 3.984, 8.272], [5.928, 7.349, 8.22], [10.37, 1.303, 5.873], [6.802, 5.969, 10.208], [2.508, 2.962, 10.125], [1.483, 3.366, 7.565], [0.527, 7.433, 13.564], [4.533, 1.317, 12.558], [8.88, 5.191, 11.6], [4.217, 6.829, 11.406], [8.346, 4.826, 5.094], [4.106, 7.065, 17.68], [3.895, 5.65, 21.696], [10.893, 0.399, 21.693], [9.18, 2.348, 19.644], [7.393, 8.178, 21.506], [10.686, 4.272, 17.682], [2.219, 6.662, 15.519], [3.868, 8.336, 19.269], [2.394, 9.299, 15.425], [0.76, 10.013, 13.273], [7.202, 7.131, 17.733], [10.894, 4.176, 23.082], [9.428, 9.522, 19.028], [9.142, 2.883, 23.453], [6.172, 3.147, 13.872], [2.144, 1.513, 21.976], [5.637, 4.232, 19.824], [5.643, 8.135, 23.461], [3.895, 4.175, 23.079], [4.123, 4.976, 13.299], [5.646, 1.512, 21.976], [5.409, 1.693, 19.828], [6.91, 10.431, 16.501], [0.736, 1.624, 17.795], [3.892, 2.924, 21.492], [7.162, 2.874, 19.299], [5.458, 9.564, 19.322], [2.148, 5.323, 23.513], [3.894, 0.397, 21.69], [9.144, 6.768, 21.993], [2.143, 2.882, 23.446], [7.611, 4.554, 18.267], [8.019, 7.389, 14.394], [9.144, 10.579, 23.51], [10.895, 5.652, 21.7], [5.5, 0.588, 17.937], [10.893, 9.432, 23.088], [2.214, 10.638, 17.046], [4.141, 4.47, 17.91], [5.644, 2.881, 23.448], [10.886, 2.928, 21.495], [0.682, 2.942, 16.153], [5.644, 5.322, 23.511], [0.478, 8.262, 19.373], [10.885, 8.179, 21.507], [9.141, 8.136, 23.468], [2.134, 9.467, 18.82], [7.393, 2.926, 21.493], [0.61, 7.213, 17.615], [9.143, 1.516, 21.978], [5.822, 5.68, 18.383], [5.646, 6.764, 21.989], [7.395, 4.175, 23.081], [3.591, 1.752, 17.704], [4.155, 9.737, 17.1], [2.182, 1.778, 19.943], [4.404, 3.198, 16.311], [3.894, 9.431, 23.085], [7.396, 5.651, 21.698], [2.145, 10.578, 23.507], [0.622, 2.944, 19.397], [5.643, 10.578, 23.508], [2.141, 8.136, 23.46], [9.146, 5.324, 23.514], [0.683, 8.046, 15.645], [3.838, 3.09, 19.464], [7.394, 9.43, 23.087], [10.809, 9.727, 16.719], [2.144, 6.765, 21.99], [7.395, 0.398, 21.693], [3.892, 8.176, 21.504], [9.309, 6.965, 19.744], [5.148, 4.922, 15.581], [7.234, 5.604, 14.562], [10.188, 1.516, 13.541], [5.568, 6.993, 19.87], [8.623, 9.423, 14.729], [9.482, 1.851, 15.68], [2.2, 7.06, 19.819], [2.86, 0.378, 13.675], [1.709, 1.354, 15.327], [2.251, 5.639, 17.736], [9.102, 6.003, 17.707], [1.694, 5.189, 13.783], [7.418, 8.577, 19.371], [4.142, 8.06, 15.614], [9.141, 0.527, 17.422], [6.021, 2.575, 17.403], [2.136, 4.28, 19.461], [2.453, 3.982, 15.947], [9.482, 6.865, 15.652], [0.294, 3.77, 14.341], [7.436, 0.79, 18.726]]}, "notes_on_the_results": {"known_limit": "Where our DFT code holds a lanthanide's 4f shell in the core, it uses pslibrary's PAW files with an added f projector. That projector was set by agreement with VASP, so a repeat in VASP isn't wholly independent. "}, "run_times": ["melt and quench of 2 cells with the learned potential PET-MAD, 64 runs (165 atoms): 2,097 to 5,542 s each on 4 vCPUs (AMD EPYC, Intel Xeon).", "r²SCAN relaxation in our DFT code, 128 runs (165 atoms): 341 to 6,477 s each on 16 vCPUs (AMD EPYC, Intel Xeon).", "HSE06 single point in our DFT code, 4 runs (165 atoms): 601 to 777 s each on 16 vCPUs (AMD EPYC)."]}